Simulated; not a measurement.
{"property": "formation energy and charge levels of a defect in a 2D semiconductor or insulator", "host": "monolayer MoSSe (Janus 2H)", "formula": "MoSSe", "defect": "B on a site of S", "symbol": "B_S", "series": ["Atoms on a site of S, in monolayer MoSSe, with what is put in changing", "Monolayers with B on the site of an anion, with the host changing"], "method": "Plane-wave PAW DFT in our DFT code, on a free-standing monolayer that repeats only in its plane, with no symmetry and no vibrations. r²SCAN+rVV10 made 69 rough relaxations in a cell of 48 sites at one k-point, from different sites, remade bonds, random moves and net spins, and from the lowest neutral shapes among 120 relaxations in a learned potential. The search had no starts from the learned potential PET-MAD. In 3,051 other cases its starts gave a neutral form over 0.1 eV (4% of a typical gap) below the other first starts' in 1.0%, and such a form of another defect in 2.4%. That test covered only neutral states. r²SCAN+rVV10 relaxed the lowest few at each charge in the main cell of 108 sites at Γ, and HSE06, which has no dispersion here, relaxed the lowest few of those, and each charge's shape at the next. r²SCAN+rVV10 also tried HSE06's lowest. rev-vdW-DF2 relaxed only r²SCAN+rVV10's lowest, or failing that HSE06's. Each of these three functionals has its own lattice, which is held. Forces were brought under 0.025 eV/Å. The charges from −2 to +2 were tried. The screened hybrid is a single point on HSE06's structure. It is r²SCAN with a share of exact exchange that follows the sheet's calculated screening, from 6% at short range to 100% at long range. Spin–orbit coupling is only in the values that name it, which are single points with any moment along the normal. Each listed charge's lowest state in the main cell was tested by our DFT code's search for lower electronic states. A charged cell is corrected to a lone defect by our own form of the dielectric-slab correction (after Komsa and others, Phys. Rev. X 4, 031044), with r²SCAN+rVV10's static polarisabilities and the far atoms' potentials.", "lab_check_and_known_error": "This kind missed its lab check for levels, sites and ionisation energies, and passed it for the type of doping. The levels were measured by tunnelling in Mo and W dichalcogenides on substrates, while these sheets are free, and are themselves uncertain by 0.1 to 0.35 eV. With spin–orbit shifts added, HSE06's one-electron levels missed 21 measured depths by 0.30 eV on average (14% of the gap, against a mark of 10%), mostly by being shallower, and ordered 87% of clearly different pairs rightly. Its charge transition levels missed 12 by 0.29 eV (15%), the screened hybrid's by 0.27 (14%), and both ordered only 55% rightly. HSE06 had the measured type of doping in 24 of 26 cases, and the site, shape or spin in 10 of 14, some of them measured on thicker crystals, and two hosts' ionisation energies missed by 3% on average. Before doubtful measurements were set aside those were 25 of 29, 10 of 15 and, for three hosts, 6%. No formation energy was checked against a measurement. In r²SCAN+rVV10, and mostly in Mo and W dichalcogenides, a cell about twice as large moved formation energies and levels by 0.02 eV on average (under 1% of the mean energy or gap), though a shallow carrier's can move by 0.2. In that functional VASP repeated 49 formation energies to 0.02 eV on average (0.7% of their mean size), and 99 levels to under 0.01 eV (0.3% of the gap). In 59 cases from across this kind, a search with three times the starts found an HSE06 state that was over 0.1 eV lower (4% of a typical gap) at 10 of 195 charges, by up to 0.85 eV, though at none in a Mo or W dichalcogenide.", "definitions": "A defect counts as named while its guests stay near their sites and no other atom leaves its own by most of a bond. Other defects of the same atoms, such as swaps, weren't searched in full. Charge transition levels are thermodynamic, between the lowest shapes and spins found at each charge, and include the weakly screened energy of charging a sheet in vacuum. Of the band gaps, only the screened hybrid's and G₀W₀'s have that energy too, so a level just beyond another method's edge (a negative depth) can be inside a free sheet's gap. The screened hybrid's depths can be a few tenths of an eV too large, as its gap is mostly wider than G₀W₀'s and lacks spin–orbit coupling. A substrate or a dielectric would narrow the gap, and make donors and acceptors shallower. A carrier spreads over the cell if its mean weight on the outer half of the atoms is over 60% of that on all. A charge that is only such a carrier isn't counted, and a method that doesn't hold a charge has no value for its levels. A defect that is positive at mid-gap acts as a donor, and one that is negative as an acceptor, while a neutral one may still be a deep trap. There two charges are given where a level lies within 0.1 eV, and a neutral defect's spread carrier counts as given up. The screening length is 2π times the in-plane polarisability. One-electron levels are Kohn–Sham eigenvalues above that method's valence band, aligned by the far atoms with no charge correction. They're among the ten bands on either side of the last filled one, less those that spread over the cell. Without spin or spin–orbit coupling each holds two electrons. HSE06's solid reservoirs have r²SCAN+rVV10's cells, which are scaled to its own minimum unless they hold layers, chains or molecules. In a limit that is rich in one of the host's elements, the monolayer sets the other's, and no further compound is considered. A method in which the monolayer is unstable against its elements has no such limits. Heights count from the bent sheet, and nearest atoms are in Å from the defect's middle, with z along the normal. Moments are Hirshfeld's. A small v is a vacancy.", "notes": ["In r²SCAN+rVV10 the level to the charge +2 lies well inside the valence band, and isn't listed.", "In r²SCAN+rVV10 the level to the charge -2 lies well inside the conduction band, and isn't listed.", "In HSE06 the charge +1 is stable over less than 0.15 eV, which is within the method's error."], "host_values": {"vacuum": "Energies count from the mean of the two faces' vacuum levels. In HSE06 that of the S face, at positive z, lies 0.78 eV above the Se face's.", "lattice_constants_Å": {"HSE06": [3.215], "r²SCAN+rVV10": [3.237], "rev-vdW-DF2": [3.236]}, "bonds_in_HSE06_Å": {"Mo–S": [2.4], "Mo–Se": [2.5]}, "band_gap_eV": {"HSE06": 2.1, "screened hybrid": 2.59, "r²SCAN+rVV10": 1.67, "rev-vdW-DF2": 1.61, "r²SCAN+rVV10 with spin–orbit coupling": 1.6, "G₀W₀ from r²SCAN, on HSE06's structure": 2.33}, "valence_band_from_the_vacuum_eV": {"HSE06": -6.07, "screened hybrid": -6.33, "r²SCAN+rVV10": -5.88, "rev-vdW-DF2": -5.86, "r²SCAN+rVV10 with spin–orbit coupling": -5.82}, "static_screening_length_in_r²SCAN+rVV10_Å": 46.3, "formation_energy_eV_per_formula_unit": {"HSE06": -2.58, "r²SCAN+rVV10": -2.38, "rev-vdW-DF2": -2.23}}, "formation_energy_when_neutral_eV": {"from α-B and α-S": {"HSE06": 4.02, "r²SCAN+rVV10": 4.02, "rev-vdW-DF2": 3.93}}, "charge_with_the_Fermi_level_at_mid_gap": {"HSE06": "-1", "screened hybrid": "0 or -1", "r²SCAN+rVV10": "0 or -1", "rev-vdW-DF2": "0 or -1"}, "charges_stable_within_the_gap": {"HSE06": [1, 0, -1], "screened hybrid": [1, 0, -1]}, "charge_transition_levels": [{"transition": "(+1/0)", "from_the_vacuum_eV": {"HSE06": -6.04, "screened hybrid": -6.03, "r²SCAN+rVV10": -5.98, "rev-vdW-DF2": -5.95, "r²SCAN+rVV10 with spin–orbit coupling": -5.97}, "above_the_valence_band_eV": {"HSE06": 0.03, "screened hybrid": 0.31, "r²SCAN+rVV10": -0.1, "rev-vdW-DF2": -0.08, "r²SCAN+rVV10 with spin–orbit coupling": -0.16}, "below_the_conduction_band_eV": {"HSE06": 2.08, "screened hybrid": 2.28, "r²SCAN+rVV10": 1.77, "rev-vdW-DF2": 1.7, "r²SCAN+rVV10 with spin–orbit coupling": 1.75}}, {"transition": "(0/-1)", "from_the_vacuum_eV": {"HSE06": -5.13, "screened hybrid": -5.11, "r²SCAN+rVV10": -5.1, "rev-vdW-DF2": -5.13, "r²SCAN+rVV10 with spin–orbit coupling": -5.09}, "above_the_valence_band_eV": {"HSE06": 0.93, "screened hybrid": 1.22, "r²SCAN+rVV10": 0.78, "rev-vdW-DF2": 0.73, "r²SCAN+rVV10 with spin–orbit coupling": 0.73}, "below_the_conduction_band_eV": {"HSE06": 1.17, "screened hybrid": 1.37, "r²SCAN+rVV10": 0.88, "rev-vdW-DF2": 0.88, "r²SCAN+rVV10 with spin–orbit coupling": 0.87}}], "agreement_of_the_methods": "HSE06, r²SCAN+rVV10 and rev-vdW-DF2 agree on the sign of the formation energy from the elements, and span 0.09 eV, or 2% of the largest. HSE06, screened hybrid, r²SCAN+rVV10 and rev-vdW-DF2 agree on its charge at mid-gap, though a level lies close to there. From the vacuum, the 4 functionals' (+1/0) levels span 0.09 eV, or 4% of HSE06's gap. From the vacuum, the 4 functionals' (0/-1) levels span 0.03 eV, or 1% of HSE06's gap.", "states": [{"charge": 1, "method": "HSE06", "net_spin_μB": 0, "structure": "One B lies 0.75 Å inwards and 0.26 Å sideways from a site of S, with 3 Mo at 2.05 (×2) and 2.29 Å and 1 Se at 2.38 Å.", "Bader_charges_e": ["B -0.32"], "one_electron_levels_in_the_gap_eV": {"HSE06": ["0.72: empty, 60% on Mo, 17% on S, 13% on Se, 10% on B", "1.91: empty, 73% on Mo, 14% on Se, 11% on S"], "r²SCAN+rVV10 with spin–orbit coupling": ["0.29 (×2): empty", "1.42 (×2): empty"]}, "charge_correction_eV": 0.74, "nearest_atoms": ["B 0.00 0.00 0.84", "Mo 0.30 -1.85 0.03", "Mo -1.46 1.21 0.04", "Mo 1.87 1.10 0.11", "Se 0.23 0.15 -1.53", "S -1.35 -2.65 1.59", "S -2.98 0.18 1.60", "S 3.41 0.11 1.59", "S 1.79 2.92 1.59", "S -1.41 2.97 1.61", "S 1.85 -2.69 1.60", "Mo -2.96 -1.70 0.09"], "next_states_found": [{"higher_by_eV": {"HSE06": 0.08}, "net_spin_μB": 2, "structure": "One B lies 0.79 Å inwards from a site of S, with 3 Mo at 2.10 Å and 1 Se at 2.33 Å."}]}, {"charge": 0, "method": "HSE06", "net_spin_μB": 1, "structure": "One B lies 0.68 Å inwards and 0.13 Å sideways from a site of S, with 3 Mo at 2.08 (×2) and 2.21 Å.", "largest_moments_μB": ["Mo 0.46", "Mo 0.12", "B 0.08", "Mo 0.08", "Mo 0.06"], "Bader_charges_e": ["B -0.31"], "one_electron_levels_in_the_gap_eV": {"HSE06": ["0.09: up, filled, 65% on Mo, 15% on S, 14% on Se, 5% on B", "0.94: down, empty, 60% on Mo, 15% on S, 12% on B, 12% on Se"], "r²SCAN+rVV10 with spin–orbit coupling": ["0.04: filled", "0.10: filled", "0.51: empty"]}, "nearest_atoms": ["B 0.00 0.00 0.88", "Mo 0.14 -1.87 0.00", "Mo -1.55 1.07 0.01", "Mo 1.76 1.03 0.03", "Se 0.11 0.07 -1.60", "S -1.47 -2.70 1.57", "S -3.08 0.08 1.57", "S 3.29 0.05 1.56", "S 1.68 2.84 1.57", "S -1.50 2.86 1.58", "S 1.72 -2.72 1.58", "Mo -3.10 -1.78 0.06", "Mo 3.32 -1.81 0.05", "Mo 0.09 3.78 0.05"]}, {"charge": -1, "method": "HSE06", "net_spin_μB": 0, "structure": "One B lies 0.65 Å inwards from a site of S, with 3 Mo at 2.12 Å.", "Bader_charges_e": ["B -0.29"], "one_electron_levels_in_the_gap_eV": {"HSE06": ["0.30 (×2): filled, 62% on Mo, 16% on S, 13% on Se, 9% on B"], "r²SCAN+rVV10 with spin–orbit coupling": ["0.26 (×2): filled", "0.32 (×2): filled"]}, "charge_correction_eV": 0.73, "nearest_atoms": ["B 0.00 0.00 0.89", "Mo 0.00 -1.91 -0.03", "Mo -1.65 0.95 -0.03", "Mo 1.65 0.95 -0.03", "Se 0.00 0.00 -1.67", "S -1.59 2.75 1.55", "S -3.18 0.00 1.55", "S 1.59 -2.75 1.55", "S 3.17 0.00 1.55", "S 1.59 2.75 1.55", "S -1.59 -2.75 1.55", "Mo 3.22 -1.86 0.04", "Mo 0.00 3.71 0.04", "Mo -3.22 -1.86 0.04"]}], "run_times": ["r²SCAN+rVV10 single point in our DFT code (48 atoms): 18 s on 4 vCPUs (AMD EPYC).", "r²SCAN+rVV10 rough relaxations of the search, up to eight in turn, in our DFT code, 15 runs (48 atoms): 94 to 2,058 s each on 4 vCPUs (AMD EPYC 9755).", "relaxations with a learned potential, and not DFT (48 atoms): 7 s on one shared H100.", "r²SCAN+rVV10 single point in our DFT code, 5 runs (108 atoms): 32 to 144 s each on 16 vCPUs (AMD EPYC, AMD EPYC 9755, Intel Xeon 6975P-C).", "r²SCAN+rVV10 relaxation in our DFT code, 7 runs (108 atoms): 59 to 322 s each on 16 vCPUs (AMD EPYC 9755, Intel Xeon 6975P-C).", "HSE06 single point in our DFT code (108 atoms): 18 s on one H200.", "HSE06 relaxation in our DFT code, 6 runs (108 atoms): 13 to 31 s each on one H100.", "HSE06 search for a lower electronic state in our DFT code, 4 runs (108 atoms): 35 to 56 s each on one H100.", "r²SCAN+rVV10 search for a lower electronic state in our DFT code, 3 runs (108 atoms): 452 to 690 s each on 16 vCPUs (AMD EPYC 9755).", "screened hybrid single point in our DFT code (108 atoms): 24 s on one H200.", "screened hybrid single point with a search for a lower electronic state in our DFT code, 3 runs (108 atoms): 41 to 86 s each on one H100.", "rev-vdW-DF2 single point in our DFT code (108 atoms): 30 s on 16 vCPUs (AMD EPYC).", "rev-vdW-DF2 relaxation with a search for a lower electronic state in our DFT code, 3 runs (108 atoms): 92 to 330 s each on 16 vCPUs (AMD EPYC 9755, Intel Xeon 6975P-C).", "r²SCAN+rVV10 spin–orbit single point in our DFT code (108 atoms): 14 s on one H200.", "r²SCAN+rVV10 spin–orbit single point with a search for a lower electronic state in our DFT code, 3 runs (108 atoms): 19 to 37 s each on one H100."]}